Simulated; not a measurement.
{"material": "amorphous Zn₆₂In₃₈ oxide", "family": "amorphous oxide semiconductors", "design": {"base": "Zn", "second": "In", "second_percent": 38, "third": null, "third_percent": 0, "fourth": null, "fourth_percent": 0}, "nominal_atomic_percent": {"In": 17.35, "O": 54.34, "Zn": 28.31}, "method": "One cell of this glass, which learned potentials quenched from the melt and DFT then relaxed. One cell's values scatter about the glass's. Springs kept the hot anions from pairing. So fast a quench leaves more disorder than a real glass has, and the composition may really crystallise or unmix. VASP then calculated the cells in r²SCAN+rVV10 at one k-point, without spin. A cell counts as relaxed if no force is over 0.15 eV/Å. A learned potential proposes how the ions follow a strain or a field, and directions in which it slides are pinned. That can leave one cell's modulus a fifth too high. The moduli are Voigt's averages, an upper bound. Neighbours are counted within 1.32 times the cation's usual distance to its three nearest anions, and their means are over the cations. The mean bond length averages each kind of bond's median. The formation energy is from the elements' crystals and molecules, whose runs had their own cutoff and k-meshes, with no correction. The electrons' responses are plain r²SCAN's. ε∞ is from our DFT code, by perturbation theory on a 3×3×3 mesh, with the cells as VASP had relaxed them. The ions' part of κ is VASP's, with Born charges from a finite field at one k-point. The spectrum is VASP's, of independent electrons on a 3×3×3 mesh, with the empty bands raised by HSE06's shift. Tauc's line is fitted where α is 30,000 to 200,000 per cm, and no gap is given where it ends well below the cells' lowest transitions. The index is at 633 nm, from our DFT code's ε∞, with that spectrum's dispersion.", "check_against_measurements": {"summary": "Against measurements on dense films and bulk glasses of oxides and oxynitrides, this method's mean error, and its root-mean-square error in a change, were: density 1% low and 5% (45 cases); Young's modulus 18% low and 21% (29 cases); index 1% high and 3% (34 cases); dielectric constant κ 3% low and 37% (76 cases); Tauc gap 13% low and 23% (31 cases, and 1 with no value). Over amorphous materials of all sorts, they were 1% high and 2% for 50 bond lengths, and 1% high and 13% for 53 coordination numbers. No formation energy or thermal conductivity was compared. Those cases had ε∞ from VASP's finite field at one k-point, so the index and κ with our DFT code's ε∞ haven't been compared with measurements.", "properties": {"density": {"bar": "met", "least_change_taken_as_resolved": "12%"}, "Young's modulus": {"bar": "missed, with an error in a change of 21% (23% among films), against a bar of 11% and 64% for predicting no change", "least_change_taken_as_resolved": "26%"}, "refractive index": {"bar": "missed, with an error in a change of 4.1% among films, against a bar of 3.5% and 19% for predicting no change", "least_change_taken_as_resolved": "7%"}, "dielectric constant κ": {"bar": "missed, with an error in a change of 37% (45% among films), against a bar of 15% and 90% for predicting no change", "least_change_taken_as_resolved": "57%"}, "mean bond length": {"bar": "missed, with an error in a change of 2.7% among films, against a bar of 2% and 22% for predicting no change", "least_change_taken_as_resolved": "4%"}, "mean coordination number": {"bar": "missed, with an error in a change of 13% (15% among films), against a bar of 10% and 69% for predicting no change", "least_change_taken_as_resolved": "17%"}}}, "atoms_in_the_cell": {"In": 18, "O": 56, "Zn": 29}, "density_g_per_cm3": 5.97, "youngs_modulus_gpa": 85.054, "mean_coordination": 4.596, "mean_bond_length_angstrom": 2.049, "formation_energy_ev_per_atom": -1.61, "static_dielectric_constant": 12.664, "refractive_index": 2.211, "bulk_modulus_gpa": 80.544, "shear_modulus_gpa": 32.12, "electronic_dielectric_constant": 4.435, "hse06_gap_between_levels_at_gamma_ev": 1.991, "failures": [], "structure_from_the_learned_potential": {"cubic_cell_side_angstrom": 11.113, "positions_angstrom": {"In": [[2.122, 9.467, 10.301], [3.136, 8.278, 2.911], [6.118, 4.236, 6.92], [7.354, 0.875, 2.423], [9.494, 10.754, 10.796], [0.916, 5.074, 0.613], [3.595, 4.271, 9.43], [5.52, 10.055, 4.415], [5.061, 6.621, 5.467], [0.518, 2.333, 9.497], [8.573, 4.754, 9.575], [10.894, 0.866, 5.579], [7.105, 4.604, 3.145], [2.714, 9.581, 6.474], [8.989, 2.016, 7.893], [6.584, 1.912, 10.021], [2.586, 0.096, 1.843], [1.557, 2.727, 3.366]], "O": [[10.955, 1.212, 7.707], [3.703, 7.728, 6.761], [7.767, 3.403, 11.029], [5.405, 0.563, 8.828], [5.043, 5.822, 9.965], [4.958, 3.13, 10.582], [3.318, 5.594, 4.674], [4.188, 10.081, 2.599], [9.27, 6.409, 8.483], [3.458, 1.924, 2.512], [5.894, 0.944, 3.893], [0.297, 0.222, 10.188], [5.389, 4.368, 1.957], [2.506, 10.508, 8.371], [1.08, 6.073, 7.116], [9.121, 1.11, 1.324], [7.746, 6.734, 2.969], [6.574, 10.349, 6.34], [6.52, 8.455, 8.707], [7.212, 9.837, 2.979], [1.028, 0.719, 2.977], [7.36, 3.368, 8.347], [1.905, 5.354, 9.971], [9.827, 10.547, 4.289], [3.369, 6.687, 1.683], [9.22, 4.517, 2.357], [4.103, 4.641, 7.449], [6.098, 4.875, 4.897], [8.807, 8.29, 5.971], [8.791, 8.962, 10.109], [3.443, 10.968, 11.051], [6.293, 6.351, 7.167], [0.594, 8.549, 9.155], [10.966, 2.618, 4.553], [5.734, 8.427, 0.635], [10.691, 6.725, 0.54], [9.353, 5.151, 5.535], [7.744, 6.131, 11.05], [0.622, 10.125, 6.274], [1.969, 8.406, 4.638], [8.161, 0.598, 9.292], [10.356, 7.792, 3.488], [2.631, 2.542, 5.134], [8.707, 1.088, 6.088], [10.997, 3.323, 0.131], [10.142, 3.704, 8.513], [1.857, 4.433, 2.304], [1.796, 9.161, 1.361], [5.132, 8.013, 3.944], [3.31, 7.886, 9.619], [3.954, 10.961, 5.572], [7.915, 2.662, 3.615], [9.988, 9.706, 1.472], [5.566, 2.35, 6.161], [2.524, 2.463, 9.194], [6.048, 0.914, 0.795]], "Zn": [[3.659, 5.108, 2.753], [4.901, 7.31, 8.429], [2.085, 6.741, 5.693], [10.422, 0.204, 2.506], [4.206, 7.116, 0.047], [5.171, 0.626, 6.922], [11.109, 8.931, 4.869], [3.504, 0.84, 9.298], [6.869, 10.289, 8.45], [7.866, 7.506, 7.486], [9.566, 3.791, 4.204], [0.128, 8.235, 1.684], [4.736, 2.52, 1.282], [9.334, 3.051, 1.077], [10.136, 7.634, 9.797], [9.018, 6.816, 4.678], [0.472, 10.502, 8.281], [1.762, 6.899, 8.738], [6.143, 4.816, 0.122], [7.182, 7.942, 10.475], [5.146, 10.271, 0.77], [8.945, 9.076, 3.025], [4.204, 1.695, 4.496], [9.008, 6.238, 1.467], [8.4, 10.166, 5.719], [3.104, 4.073, 6.001], [7.145, 1.834, 5.196], [6.401, 7.996, 2.391], [10.42, 5.337, 7.151]]}}, "structure_relaxed_by_dft": {"cubic_cell_side_angstrom": 11.056, "positions_angstrom": {"In": [[2.117, 9.424, 10.229], [3.104, 8.201, 2.883], [6.033, 4.211, 6.867], [7.325, 0.859, 2.434], [9.454, 10.705, 10.743], [0.964, 5.056, 0.57], [3.619, 4.258, 9.366], [5.442, 10.028, 4.392], [4.898, 6.527, 5.462], [0.544, 2.296, 9.446], [8.524, 4.758, 9.512], [10.85, 0.865, 5.535], [7.072, 4.573, 3.14], [2.655, 9.554, 6.449], [8.94, 2.031, 7.844], [6.563, 1.912, 9.981], [2.562, 0.107, 1.886], [1.581, 2.754, 3.419]], "O": [[10.904, 1.224, 7.678], [3.516, 7.649, 6.779], [7.752, 3.395, 10.981], [5.403, 0.525, 8.834], [5.074, 5.783, 9.892], [4.921, 3.096, 10.541], [3.19, 5.62, 4.591], [4.16, 10.007, 2.58], [9.262, 6.366, 8.38], [3.424, 1.939, 2.551], [5.834, 0.975, 3.879], [0.342, 0.163, 10.159], [5.372, 4.335, 1.947], [2.501, 10.484, 8.331], [1.22, 5.69, 6.923], [9.088, 1.098, 1.318], [7.694, 6.695, 2.958], [6.528, 10.25, 6.312], [6.529, 8.399, 8.646], [7.155, 9.788, 2.999], [1.015, 0.72, 3.071], [7.311, 3.379, 8.304], [1.908, 5.342, 9.845], [9.75, 10.497, 4.243], [3.366, 6.629, 1.637], [9.191, 4.502, 2.342], [4.046, 4.681, 7.38], [5.975, 4.805, 4.835], [8.876, 8.26, 5.921], [8.809, 8.932, 9.964], [3.405, 10.948, 11.027], [6.256, 6.342, 7.071], [0.676, 8.426, 8.98], [10.96, 2.688, 4.657], [5.758, 8.399, 0.63], [10.656, 6.677, 0.478], [9.235, 5.094, 5.527], [7.734, 6.114, 10.995], [0.574, 10.07, 6.26], [1.885, 8.443, 4.566], [8.149, 0.61, 9.251], [10.298, 7.695, 3.437], [2.629, 2.664, 5.205], [8.676, 1.074, 6.059], [11.035, 3.248, 0.166], [10.105, 3.691, 8.511], [1.817, 4.437, 2.304], [1.777, 9.119, 1.339], [5.065, 7.965, 3.975], [3.368, 7.884, 9.577], [3.901, 10.927, 5.563], [7.894, 2.641, 3.598], [9.912, 9.624, 1.453], [5.57, 2.289, 6.203], [2.53, 2.478, 9.084], [6.043, 0.909, 0.798]], "Zn": [[3.65, 5.055, 2.747], [4.908, 7.279, 8.378], [1.922, 6.782, 5.531], [10.396, 0.176, 2.474], [4.256, 7.092, 0.04], [5.123, 0.568, 6.937], [10.938, 8.878, 4.877], [3.503, 0.858, 9.273], [6.891, 10.232, 8.43], [7.853, 7.465, 7.408], [9.529, 3.762, 4.169], [0.135, 8.166, 1.664], [4.712, 2.482, 1.304], [9.335, 3.034, 1.063], [10.153, 7.579, 9.69], [8.945, 6.748, 4.637], [0.448, 10.441, 8.237], [1.902, 6.842, 8.55], [6.138, 4.789, 0.139], [7.207, 7.922, 10.415], [5.116, 10.227, 0.747], [8.874, 8.997, 2.998], [4.219, 1.839, 4.604], [8.997, 6.228, 1.469], [8.341, 10.122, 5.676], [2.62, 4.255, 6.181], [7.117, 1.814, 5.177], [6.321, 7.946, 2.418], [10.382, 5.215, 7.101]]}}, "run_times": ["melt and quench on the learned potential PET-MAD-S 1.6, 6 runs (96 to 103 atoms): 2,367 to 6,053 s each on 16 vCPUs (AMD EPYC, Intel Xeon).", "r²SCAN response to a field in our DFT code, 4 runs (103 atoms): 31 to 37 s each on one H100."]}